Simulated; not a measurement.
{"formula": "Hg2PuF4", "space_group": "C2/m", "property": "relaxed structure and formation energy", "method": {"name": "r²SCAN", "program": "dft", "known_error": "On layered and molecular crystals in our tests, it missed measured formation enthalpies by 0.09 eV per atom on average, and without dispersion forces made volumes 4% too large."}, "notes": ["A learned potential took the relaxation's first steps, and DFT finished it. No distortion of lower symmetry was looked for, except any that an order of spins or orbitals brings, so the crystal may be unstable against one.", "The values with spin–orbit coupling rest on a further run, with no atom moved and the spins started along c. All the others leave it out. With Pa to Cm we haven't tested the coupling's effect on the formation energy against measurement, and it can differ much between functionals and between programs.", "The hull is built from a list of measured and predicted phases of these elements, in the same method. Most of those were relaxed by a learned potential and then loosely by DFT, which in a few left the potential's cell as it was.", "In our tests the cohesive energies of Th to Cm missed by up to 1 eV per atom.", "The density takes Pu's mass number as 244.", "The states at the Fermi level are averaged over about 0.1 eV.", "A label such as F1 counts that element's sites, in the structure's order.", "A partly filled 5f shell has several states in r²SCAN, and a calculation can end in one that is up to 0.1 eV per atom above the lowest, with another gap and another ranking of the magnetic orders. In our tests, r²SCAN's volumes for metals with moments on plutonium ran from 6% too small to 10% too large. An order of the 5f electrons can distort a crystal far more here than it really does: in our tests it strained a cubic one by 3.5%.", "The moments on plutonium are the spins alone, without the orbital moment, which opposes the spin and is usually as large or larger. The real moments on plutonium, and their order, may be quite different, and in many such metals they vanish.", "Plutonium has no stable isotope, so this crystal is radioactive.", "DFT can miss strong correlation in the 5f bands of plutonium, so the real states at the Fermi level may be quite different.", "Without a U, r²SCAN can turn an insulating oxide or halide with moments into a metal.", "r²SCAN can give a metal moments that are too large, or that the real one lacks, and can choose the wrong order."], "caution": "Some of these results are doubtful; see the notes after them.", "values": {"formation_energy_eV_per_atom": -2.659, "energy_above_hull_meV_per_atom": 125, "cohesive_energy_eV_per_atom": 3.76, "band_gap_eV": 0.0, "states_at_fermi_level_per_eV_per_atom": 0.5, "unenhanced_sommerfeld_coefficient_mJ_per_K2_per_mol_of_atoms": 1.17, "density_g_per_cm3": 6.63, "volume_Å3_per_atom": 25.81, "magnetic_order": "antiferromagnetic", "kind_of_order_is_decided_in_this_method": false, "net_moment_μB_per_formula_unit": 0.0, "formation_energy_with_spin_orbit_eV_per_atom": -2.651, "band_gap_with_spin_orbit_eV": 0.0, "states_at_fermi_level_with_spin_orbit_per_eV_per_atom": 0.52, "dimensions_of_bonding": 2, "is_polar": false, "nearest_neighbours_Å": {"Pu–F": 2.1, "Hg–Hg": 3.17}, "neighbours": {"Hg": "4 Hg (2 at 3.17 and 2 at 3.18 Å)", "Pu": "6 F (2 at 2.10, 2 at 2.24 and 2 at 2.25 Å) [PuF₆ octahedron, angles 86 to 94°]", "F1": "2 Pu at 2.25 Å (180° apart)", "F2": "2 Pu at 2.24 Å (180° apart)", "F3": "1 Pu at 2.10 Å"}, "lowest_mixture_of_other_formulas": [{"formula": "PuF3", "space_group": "P6_3cm", "share_of_atoms": 0.571, "formation_energy_eV_per_atom": -4.194, "structure_is_by_analogy": true}, {"formula": "HgF", "space_group": "I4/mmm", "share_of_atoms": 0.286, "formation_energy_eV_per_atom": -1.358, "structure_is_from": "the Materials Project"}, {"formula": "Hg", "share_of_atoms": 0.143}], "energy_above_that_mixture_meV_per_atom": 125}, "structure": {"cell": {"a": 18.391, "b": 4.503, "c": 4.476, "beta": 102.83}, "sites": [["Hg", "4i", 0.25, 0, 0.7499], ["Pu", "2a", 0, 0, 0], ["F", "2b", 0, 0.5, 0], ["F", "2c", 0, 0, 0.5], ["F", "4i", 0.1169, 0, 0.1426]], "relaxed_in": "r²SCAN", "before_relaxation": {"source": "a calculated one from the Alexandria database", "space_group": "I4/mmm", "cell": {"a": 4.496, "c": 19.685}, "sites": [["Hg", "4e", 0, 0, 0.2491], ["Pu", "2a", 0, 0, 0], ["F", "4c", 0, 0.5, 0], ["F", "4e", 0, 0, 0.1068]]}}, "notes_on_the_results": {"notes": ["The crystal's relaxation began in space group I4/mmm with 7 atoms in the primitive cell, and didn't keep that symmetry.", "Through its 6 F, Pu shares corners with 4 Pu (Pu–F–Pu 180°). That count leaves out Hg.", "The strongest bonds, judged by their lengths, form layers, and the shortest contact between those is Hg–F at 3.23 Å.", "The formation energy is relative to solid Hg, distorted δ-Pu (not its usual form, antiferromagnetic in r²SCAN, unlike the real metal) and F₂ molecules.", "Another structure of this formula, one from Alexandria in space group C2/m too but with its atoms arranged differently, lies 9 meV per atom above the crystal.", "The magnetic order is undecided, since the lowest states are too close to rank with confidence."]}, "run_times": {"relaxation_and_ground_state": ["The learned potential PET-OMat, first guess at the structure, which DFT may not use (7 atoms): 7 s on 4 vCPUs (AMD EPYC).", "r²SCAN single point, 15 runs (spin-polarised): from 8 s (7 atoms, 64 k-points, light settings) to 5.5 min (14 atoms, 32 k-points, light settings) on 4 vCPUs, summing to 13 min.", "r²SCAN single point, 4 runs (14 atoms, spin-polarised, light settings): from 26 s to 1.8 min (both of those: 100 k-points) on 16 vCPUs, summing to 4.7 min.", "r²SCAN relaxation, 11 runs (spin-polarised): from 30 s (7 atoms, 243 k-points, 9 steps) to 5.9 min (14 atoms, 120 k-points, 30 steps) on 16 vCPUs, summing to 27 min.", "r²SCAN single point with band energies (14 atoms, 288 k-points, bands at 204 k-points, spin-polarised): 1.8 min on 16 vCPUs (Intel Xeon).", "r²SCAN single point with density of states (14 atoms, 64 k-points, 512-point k-mesh for the density of states, spin-polarised): 18 s on 16 vCPUs (AMD EPYC).", "r²SCAN+SOC single point with density of states (14 atoms, 64 k-points, 512-point k-mesh for the density of states): 4.4 min on 16 vCPUs (AMD EPYC).", "Together these used 11 vCPU-hours."]}}